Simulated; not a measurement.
{"formula": "BaLaMnO4", "space_group": "Pnma", "property": "relaxed structure and formation energy", "method": {"name": "r²SCAN+U (U = 1.7 eV on Mn)", "program": "dft", "known_error": "On oxides and halides with a U in our tests, it missed measured formation enthalpies by 0.03 eV per atom and volumes by 1% on average. Its competing phases and elements may have used any of our builds. Put on one zero, their energies agreed within 0.13 meV per atom in nine of ten, but about one magnetic run in fifty ended in another state."}, "notes": ["A learned potential took the relaxation's first steps, and DFT finished it. No distortion of lower symmetry was looked for, except any that an order of spins or orbitals brings, so the crystal may be unstable against one.", "The hull is built from a list of measured and predicted phases of these elements, in the same method. Most of those were relaxed by a learned potential and then loosely by DFT, which in a few left the potential's cell as it was.", "The energies of the metals with a U, and of O₂, F₂ and Cl₂, each have a shift that is fitted to measured formation enthalpies.", "A label such as O1 counts that element's sites, in the structure's order.", "The formation energy is relative to bcc Ba, double hcp La, Mn's fitted energy and O₂'s fitted energy.", "Our list of phases has no other structure of this formula, so none was compared.", "In our tests on oxides, the gap in r²SCAN with a U missed measured ones by 0.5 eV on average, and was about as often too wide as too narrow.", "r²SCAN+U can choose the wrong magnetic order, or give one to a crystal that really has none."], "caution": "Some of these results are doubtful; see the notes after them.", "values": {"formation_energy_eV_per_atom": -3.008, "energy_above_hull_meV_per_atom": 0, "band_gap_eV": 2.01, "gap_is_direct": false, "least_direct_gap_eV": 2.02, "density_g_per_cm3": 6.38, "volume_Å3_per_atom": 14.7, "magnetic_order": "antiferromagnetic", "kind_of_order_is_decided_in_this_method": true, "net_moment_μB_per_formula_unit": 0.0, "dimensions_of_bonding": 3, "is_polar": false, "nearest_neighbours_Å": {"Mn–O": 1.87, "La–O": 2.42, "Ba–O": 2.7}, "neighbours": {"Ba": "11 O at 2.70 to 3.14 Å", "La": "8 O at 2.42 to 2.69 Å", "Mn": "5 O (2 at 1.87, 2 at 2.02 and 1 at 2.05 Å) [MnO₅ square pyramid]", "O1": "2 Mn at 2.02 Å (180° apart), 2 La at 2.59 Å and 2 Ba at 2.90 Å", "O2": "1 Mn at 2.05 Å, 2 La at 2.44 and 2.69 Å and 3 Ba (1 at 2.70 and 2 at 2.87 Å)", "O3": "1 Mn at 1.87 Å, 2 La at 2.42 and 2.55 Å and 3 Ba (1 at 2.95, 1 at 3.11 and 1 at 3.14 Å)"}, "shortest_distances_of_other_pairs_Å": {"La–Mn": 3.15, "Ba–Mn": 3.4, "La–La": 3.58, "Ba–La": 3.81, "Ba–Ba": 3.92}, "lowest_mixture_of_other_formulas": [{"formula": "Ba2La2Mn4O11", "space_group": "Cmmm", "share_of_atoms": 0.452, "formation_energy_eV_per_atom": -2.822, "structure_is_from": "the Materials Project"}, {"formula": "Ba4Mn2O7", "space_group": "Cmce", "share_of_atoms": 0.309, "formation_energy_eV_per_atom": -2.684, "structure_is_by_analogy": true}, {"formula": "La2O3", "space_group": "P-3m1", "share_of_atoms": 0.238, "formation_energy_eV_per_atom": -3.771, "structure_is_from": "the Materials Project"}], "energy_above_that_mixture_meV_per_atom": -3}, "structure": {"cell": {"a": 6.965, "b": 5.745, "c": 10.289}, "sites": [["Ba", "4c", 0.1559, 0.25, 0.4249], ["La", "4c", 0.0087, 0.25, 0.7911], ["Mn", "4c", 0.1683, 0.25, 0.0778], ["O", "4a", 0, 0, 0], ["O", "4c", 0.3453, 0.25, 0.9183], ["O", "8d", 0.2214, 0.5198, 0.6827]], "relaxed_in": "r²SCAN+U (U = 1.7 eV on Mn)", "before_relaxation": {"source": "a guess, made by putting other elements into another crystal's structure, and relaxing or resizing it with learned potentials", "space_group": "Pnma", "cell": {"a": 6.944, "b": 5.737, "c": 10.251}, "sites": [["Ba", "4c", 0.1562, 0.25, 0.4248], ["La", "4c", 0.0068, 0.25, 0.7923], ["Mn", "4c", 0.1699, 0.25, 0.0776], ["O", "4a", 0, 0, 0], ["O", "4c", 0.3421, 0.25, 0.9178], ["O", "8d", 0.2185, 0.5198, 0.6811]]}}, "notes_on_the_results": {"notes": ["Through its 11 O, Ba shares faces with 2 Ba, 6 La and 3 Mn, edges with 2 Ba and 2 Mn, and corners with 8 Ba and 3 La. Through its 8 O, La shares faces with 6 Ba, 2 La and 1 Mn, edges with 2 Mn, and corners with 3 Ba, 2 La and 3 Mn. Through its 5 O, Mn shares faces with 3 Ba and 1 La, edges with 2 Ba and 2 La, and corners with 3 La and 2 Mn (Mn–O–Mn 180°).", "The relaxed crystal is itself among the listed phases, one built by analogy with a form of BaLaGaO₄.", "In rougher runs, whose k-points may differ, another magnetic order lies only 1.7 meV per Mn above the one that is given, and has a gap in r²SCAN+U that is about 0.4 eV narrower.", "Occupations of the d shells' natural orbitals, out of 1 for each spin, with U = 1.7 eV on Mn: Mn, majority 0.99 × 3, 0.96, 0.46 and minority 0.26, 0.16, 0.10 × 2, 0.09.", "The electrons with a U may settle in several states, and this is the lowest that a search found in this cell.", "The band gap is indirect, from Γ to a point near k = (0.08, 0.2, 0). At their nearest, the two edges' k-points lie 0.23 Å⁻¹ apart. The least direct gap lies at Γ. Here k is in the reciprocal axes of the conventional cell."]}, "run_times": {"relaxation_and_ground_state": ["The learned potential PET-OMat, first guess at the structure, which DFT may not use (28 atoms): 10 s on 4 vCPUs (AMD EPYC).", "r²SCAN+U single point, 9 runs (28 atoms, spin-polarised): from 26 s to 36 s (both of those: 24 k-points, light settings) on 4 vCPUs (AMD EPYC), summing to 4.7 min.", "r²SCAN+U single point, 9 runs (spin-polarised): from 13 s (28 atoms, 24 k-points, light settings) to 37 s (28 atoms, 96 k-points) on 16 vCPUs (AMD EPYC), summing to 3.5 min.", "r²SCAN+U search for the lowest filling of the orbitals, 2 runs (28 atoms, 8 k-points, spin-polarised, light settings): 23 to 56 s each on 4 vCPUs (AMD EPYC).", "r²SCAN+U relaxation, 2 runs (28 atoms, spin-polarised): 33 s (24 k-points, 5 steps) and 39 s (48 k-points, 6 steps) on 16 vCPUs (AMD EPYC).", "r²SCAN+U single point with band energies, 3 runs (28 atoms, 96 k-points, spin-polarised): from 40 s (bands at 10 k-points) to 72 s (bands at 58 k-points) on 16 vCPUs (AMD EPYC), summing to 2.6 min.", "Together these used 2.4 vCPU-hours."]}}